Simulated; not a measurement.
{"material": "amorphous Ge₂₀Se₄₂Te₃₈", "nominal_atomic_percent": {"Ge": 20.0, "Se": 42.0, "Te": 38.0}, "how_its_cells_were_made": "A learned potential (a NEP) cooled 6 melts of about 100 atoms (starting temperature 1200 K) at 0.7 K/ps, under 0.3 GPa, and another, PET-MAD, annealed them. VASP, in r²SCAN+rVV10 without spin, then relaxed each glass's atoms and volume at 0 K. The melts were cooled under a load, which was chosen to bring six trial glasses near their measured densities. So fast a quench leaves more disorder than a real glass has, and the composition may really crystallise or unmix.", "cell": "Number 4 of 6. One cell's values scatter about the glass's.", "atoms_in_the_cell": {"Ge": 20, "Se": 42, "Te": 38}, "structure": {"method": "A learned potential's quench, last relaxed in r²SCAN+rVV10 by our DFT code.", "cubic_cell_side_angstrom": 14.876, "positions_angstrom": {"Ge": [[2.24, 11.1, 7.68], [0.77, 14.48, 0.88], [3.86, 10.19, 2.37], [8.21, 12.74, 5.91], [6.46, 7.55, 3.11], [10.4, 2.74, 2.24], [5.54, 12.33, 14.5], [8.11, 0.16, 3.17], [9.4, 8.17, 1.19], [7.75, 3.59, 14.7], [1.87, 14.44, 8.54], [2.44, 2.28, 6.06], [6.09, 0.94, 6.19], [0.2, 2.62, 13.41], [9.28, 9.23, 4.6], [14.14, 4.78, 10.27], [14.15, 1.4, 10.21], [10.89, 5.44, 14.85], [7.02, 0.09, 14.62], [0.45, 11.58, 1.87]], "Se": [[10.22, 0.35, 2.1], [8.32, 3.83, 2.16], [1.46, 12.4, 14.74], [12.15, 1.21, 11.54], [8.24, 10.39, 6.41], [11.88, 3.34, 0.44], [4.23, 1.28, 4.76], [10.85, 6.54, 2.08], [14.51, 13.61, 2.8], [8.2, 7.12, 4.67], [1.83, 10.6, 3.55], [1.29, 1.88, 11.43], [14.38, 14.32, 8.93], [4.48, 10.54, 7.24], [2.03, 13.17, 6.54], [8.13, 1.53, 5.09], [11.54, 8.59, 5.0], [6.21, 13.54, 6.96], [6.24, 0.79, 1.87], [6.16, 2.39, 8.12], [4.98, 14.45, 13.52], [0.65, 9.48, 6.96], [9.24, 10.2, 2.43], [7.92, 12.76, 14.67], [3.57, 8.46, 0.76], [7.88, 12.73, 3.59], [13.28, 4.01, 12.41], [2.64, 0.8, 1.59], [7.14, 7.44, 0.84], [5.34, 5.43, 3.24], [0.53, 1.39, 5.17], [1.62, 5.13, 10.24], [14.0, 0.69, 14.39], [13.85, 3.13, 8.6], [2.85, 1.7, 8.37], [4.64, 12.36, 1.82], [2.99, 6.34, 13.26], [1.75, 11.26, 10.01], [12.15, 6.84, 13.4], [5.33, 9.38, 4.08], [8.95, 5.26, 13.48], [8.54, 1.6, 13.63]], "Te": [[10.3, 6.51, 9.34], [2.47, 6.89, 2.47], [5.4, 5.04, 5.74], [3.25, 13.25, 10.41], [14.73, 7.39, 1.66], [4.97, 10.45, 12.82], [11.35, 13.83, 10.64], [5.46, 4.97, 10.28], [4.81, 2.82, 12.05], [10.63, 10.44, 9.68], [1.37, 8.23, 12.76], [11.77, 2.87, 4.5], [12.1, 12.43, 14.75], [7.65, 9.48, 12.88], [13.28, 10.14, 1.03], [6.71, 7.66, 8.99], [12.56, 10.93, 4.82], [9.2, 0.16, 8.92], [10.2, 3.99, 10.28], [14.51, 5.65, 5.83], [1.09, 2.61, 2.63], [1.43, 4.17, 0.12], [13.46, 10.94, 7.4], [13.88, 5.17, 3.21], [11.0, 5.01, 6.09], [4.55, 7.97, 7.47], [10.62, 8.91, 13.84], [10.43, 2.66, 7.79], [7.85, 4.06, 7.16], [5.12, 3.83, 14.54], [2.36, 4.95, 5.99], [13.45, 12.48, 12.36], [10.45, 13.71, 6.86], [1.46, 7.63, 10.02], [9.0, 11.56, 11.59], [13.17, 7.08, 9.41], [5.18, 7.07, 12.03], [12.94, 9.94, 11.2]]}}, "density": {"method": "The volume that VASP's r²SCAN+rVV10 gave after the learned potential's quench.", "known_error": "It was about 4% under the measured density in 32 chalcogenide glasses and films.", "g_per_cm3": 4.85}, "thermal_conductivity": {"method": "Calculated by the harmonic theory of Allen and Feldman, in r²SCAN+rVV10 without spin, by our plane-wave PAW DFT code. That relaxed the cell's atoms again at its volume, to 0.003 eV/Å, and found its force constants by perturbation theory, at 300 eV and Γ. They were interpolated to 4×4×4 wavevectors. The long-ranged forces of the Born charges are left out in this cell, where the filled and empty levels at that k-point, which may be a defect's, lie within 0.5 eV, and the levels there are smeared by 0.05 eV. A mode's diffusivity sums its couplings to the others by the heat flux, and we gave that sum's delta function a Gaussian's standard deviation of 0.33 meV, which is four spacings of the lower half of the modes. The modes have Bose–Einstein statistics, and the structure is frozen at every temperature. Anharmonicity, the long free paths of sound waves, any electrons' heat and a film's interfaces are left out.", "known_error": "It usually reads low, and it failed its check on changes. For about 35 chalcogenide glasses and films at room temperature, it gave a median of about 0.75 of the measured value, and 0.6 to 1.15 for eight in ten. Most bulk selenides read about 0.7, as did Ge₂Sb₂Te₅, the best-measured film, while one laboratory's films and two Te-rich glasses mostly read high. It followed the changes among bulk Ge–Ga–Se glasses, but among like tellurides it did worse than assuming none. Other temperatures are unchecked, and many such glasses soften or crystallise below 600 K.", "at_300_k_w_per_m_k": 0.127, "along_x_y_and_z_at_300_k_w_per_m_k": [0.122, 0.154, 0.103], "by_temperature_w_per_m_k": {"100 K": 0.118, "150 K": 0.123, "200 K": 0.125, "250 K": 0.126, "300 K": 0.127, "400 K": 0.127, "500 K": 0.127, "600 K": 0.128}}, "run_times": ["r²SCAN+rVV10 relaxation, perturbation theory and Allen–Feldman sums in our DFT code (100 atoms): 2,674 s on 16 vCPUs (AMD EPYC)."]}